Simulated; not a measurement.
{"formula": "La2Pd4AgGe3", "space_group": "P-4m2", "property": "orbital make-up of the electronic states", "method": {"name": "r²SCAN, with Löwdin's projections of the states", "program": "our DFT code", "known_error": "In our tests on 61 crystals, our DFT code and VASP agreed within 0.05 eV on a centre and 1 point on a share nine times in ten, but another choice of orbitals often changes a share by 10 to 60% of itself, and typically moves a centre by 0.1 eV, or by 0.3 for an early metal's d and 0.7 for a metal's p."}, "notes": ["Our DFT code projects the states on free atoms' orbitals, made orthogonal by Löwdin's method, and our own script averages over energy, so counts and shares are approximate.", "A shell's centre is the mean energy of the middle 80% of its filled states, over all its element's atoms, and its marks are the means around their 10% and 90% points. Its count includes its share of the bonds, so a formally empty shell has one too.", "Energies are from the Fermi level, and states are counted down to −12 eV, or −17 for La 5d, Ge 4s and Ge 4p. A shell may have gaps between its marks, so its centre is a mean and needn't be a level. Weight in a distant band can pull a mark far out, and the centre too.", "Densities of states are of both spins, and are converged to about 5%, except beside narrow peaks and in dips. Those at the Fermi level are averaged over about 0.1 eV, so beside a steep edge they take in its tail.", "The rest of the states lies in shells that aren't named, such as most elements' outer s, or in no orbital, as between the atoms. Most metals' empty p shells aren't projected on, so their neighbours' counts and shares take in part of that weight.", "The d shell of La is wide enough to take in part of the neighbours' states, so its weight in the filled states and at the Fermi level can be too high.", "The f shell of La is empty in the free atom, so its count is mixed in from other states, and its weight in the filled states and at the Fermi level depends much on the projection."], "values": {"filled_shells": {"La 5d": {"electrons_per_atom": 2.0, "centre_eV": -2.45, "lower_mark_eV": -7.0, "upper_mark_eV": -0.3}, "La 4f": {"electrons_per_atom": 0.2, "centre_eV": -1.95, "lower_mark_eV": -5.0, "upper_mark_eV": -0.2}, "Pd 4d": {"electrons_per_atom": 9.3, "centre_eV": -3.4, "lower_mark_eV": -5.0, "upper_mark_eV": -1.9}, "Ag 4d": {"electrons_per_atom": 9.8, "centre_eV": -5.01, "lower_mark_eV": -5.6, "upper_mark_eV": -2.7}, "Ge 4s": {"electrons_per_atom": 1.4, "centre_eV": -8.82, "lower_mark_eV": -9.7, "upper_mark_eV": -3.3}, "Ge 4p": {"electrons_per_atom": 2.9, "centre_eV": -2.96, "lower_mark_eV": -5.2, "upper_mark_eV": -0.4}}, "states_at_the_fermi_level_per_eV_per_atom": 0.58, "mean_states_per_eV_per_atom_in_ranges_from_the_fermi_level": {"−1.5 to 0 eV": 0.52, "−0.3 to 0 eV": 0.58, "0 to 0.3 eV": 0.47, "0 to 1.5 eV": 0.47}, "shares_at_the_fermi_level_percent": {"Ge 4p": 33, "La 5d": 28, "Pd 4d": 22, "La 4f": 3, "Ge 4s": 3, "Ag 4d": 1, "the rest": 9}, "states_at_the_fermi_level_per_eV_per_atom_of_its_element": {"La 5d": 0.81, "La 4f": 0.097, "Pd 4d": 0.32, "Ag 4d": 0.085, "Ge 4s": 0.051, "Ge 4p": 0.65}}, "structure": {"cell": {"a": 4.393, "c": 10.277}, "sites": [["La", "2g", 0, 0.5, 0.252], ["Pd", "1a", 0, 0, 0], ["Pd", "1b", 0.5, 0.5, 0], ["Pd", "2g", 0, 0.5, 0.6395], ["Ag", "1c", 0.5, 0.5, 0.5], ["Ge", "1d", 0, 0, 0.5], ["Ge", "2g", 0, 0.5, 0.8766]], "relaxed_in": "r²SCAN", "starting_structure": "a calculated one from the Alexandria database"}, "ground_state": {"method": "r²SCAN", "program": "our DFT code", "energy_above_hull_meV_per_atom": 33, "magnetic_order": "none"}, "notes_on_the_results": {"notes": ["Within 1.5 eV of the Fermi level the density of states, per eV and atom and averaged over about 0.1 eV, is highest (0.71) at −0.65 eV. Within 1.5 eV of the Fermi level it is lowest (0.34) at −1.30 eV."]}, "run_times": {"this_property": ["Our DFT code, r²SCAN single point with density of states (10 atoms, 256 k-points, 1,575-point k-mesh for the density of states): 42 s on 16 vCPUs (AMD EPYC)."]}}